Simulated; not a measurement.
{"formula": "Cs2V2O5", "space_group": "C2/m", "property": "effective masses", "method": {"name": "r²SCAN+U without spin–orbit coupling or phonons, as the bare bands' conductivity masses, averaged over each edge's carriers at 300 K", "program": "The DFT code and BoltzTraP2 26.3.1"}, "notes": ["A carrier's mass is the harmonic mean over directions.", "The distance to the next band is the least at one k-point, among the states within 0.1 eV of the edge.", "The moments are held in their order, which a real crystal may have lost at 300 K. Another order, even of nearly the same energy, can halve or double a heavy mass.", "Values are capped at 50 mₑ. A heavier mass is only rough, and the interpolation's noise can make it far too light.", "These masses can depend strongly on the U, and with the same U two codes differed by a quarter in one of our tests. Real carriers in such a crystal may hop as small polarons, which are left out.", "The remaining notes are on the crystal's structure and ground state.", "r²SCAN+U can choose the wrong magnetic order, or give one to a crystal that really has none.", "A U can give moments to a compound with one d electron that really has none, as it does the metal SrVO₃, and VO₂, whose ions really pair."], "caution": "Some of these results are doubtful; see the notes after them.", "values": {"electron_mass_mₑ": 3.3, "electron_masses_by_direction_mₑ": {"along b": 1.1, "at 3° from c": 46, "at 3° from the normal to the bc plane": "over 50"}, "electron_density_of_states_mass_mₑ": 9.5, "effective_density_of_conduction_states_at_300_K_per_cm3": 7.3e+20, "distance_to_the_next_conduction_band_of_its_spin_eV": 0.01, "hole_mass_mₑ": 8.6, "hole_masses_by_direction_mₑ": {"along b": 5.5, "along a": 6.3, "normal to the ab plane": "over 50"}, "hole_density_of_states_mass_mₑ": 8.1, "effective_density_of_valence_states_at_300_K_per_cm3": 5.8e+20, "distance_to_the_next_valence_band_of_its_spin_eV": 0.0}, "structure": {"cell": {"a": 11.048, "b": 3.883, "c": 7.513, "beta": 102.24}, "sites": [["Cs", "4i", 0.3995, 0, 0.6647], ["V", "4i", 0.1482, 0, 0.9143], ["O", "2a", 0, 0, 0], ["O", "4i", 0.1233, 0, 0.6879], ["O", "4i", 0.3211, 0, 0.0274]], "relaxed_in": "r²SCAN+U (U = 1 eV on V)", "starting_structure": "a calculated one from the Open Quantum Materials Database"}, "ground_state": {"method": "r²SCAN+U", "program": "dft", "energy_above_hull_meV_per_atom": 44, "magnetic_order": "antiferromagnetic"}, "notes_on_the_results": {"notes": ["Electrons: 1.15 mₑ along b, 45.6 at 3° from c and 170 at 3° from the normal to the bc plane, with a harmonic mean of 3.34. Their density-of-states mass, with all bands and valleys, is 9.49 mₑ. At the edge's own wavevector, the next band of its spin lies 0.19 eV higher. Among the states within 0.1 eV of the edge, that vertical distance falls to about 0.01 eV.", "Holes: 5.46 mₑ along b, 6.27 along a and 130 normal to the ab plane, with a harmonic mean of 8.57. Their density-of-states mass, with all bands and valleys, is 8.09 mₑ. At the edge's own wavevector, the next band of its spin lies 0.41 eV lower. Among the states within 0.1 eV of the edge, that vertical distance falls to zero.", "The gap of these bands, 1.66 eV, is well under HSE06's, 3.18, but HSE06 can overstate the gaps of such compounds, so either may be the nearer.", "The magnetic cell is twice as large as the crystal's primitive cell. That folds the bands, so the next band can be the same one, brought from another wavevector."], "on_the_method": {"known_error": "We have no test on magnets or on bands as narrow as its electrons' and holes', whose masses depend strongly on the functional and the U, and whose real carriers often hop as small polarons."}}, "run_times": {"this_property": ["r²SCAN+U single point with band energies, 6 runs (18 atoms, 120 k-points, spin-polarised): from 13 s (bands at 52 k-points) to 2.3 min (bands at 320 k-points) on 16 vCPUs, summing to 6.5 min.", "BoltzTraP2, band interpolation and Boltzmann transport (18 atoms, 10 bands, 578 irreducible k-points): 6 s on 4 vCPUs (AMD EPYC).", "Together these used 1.7 vCPU-hours."]}}